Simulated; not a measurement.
{"formula": "Cs2PaCl6", "space_group": "Fm-3m", "property": "effective masses", "method": {"name": "r²SCAN+rVV10 without spin–orbit coupling or phonons, as the bare bands' conductivity masses, averaged over each edge's carriers at 300 K", "program": "The DFT code and BoltzTraP2 26.3.1"}, "notes": ["The distance to the next band is the least at one k-point, among the states within 0.1 eV of the edge.", "A density-of-states mass is that of one band with both spins which would hold as many carriers.", "The moments are held in their order, which a real crystal may have lost at 300 K. Another order, even of nearly the same energy, can halve or double a heavy mass.", "Values are capped at 50 mₑ. A heavier mass is only rough, and the interpolation's noise can make it far too light.", "In reality an actinide's 5f bands are much changed by spin–orbit coupling and by correlation, which are left out, so the figures for any edge that is made of them are only a rough guide.", "The remaining notes are on the crystal's structure and ground state.", "Few compounds of Pa have been made, so a missing competing phase is likelier than usual.", "A partly filled 5f shell has several states in r²SCAN, and a calculation can end in one that is up to 0.1 eV per atom above the lowest, with another gap and another ranking of the magnetic orders.", "r²SCAN puts the filled 5f levels of protactinium too high and the empty ones too low, so the real gap may be much wider than r²SCAN's, as it was by 1.5 to 2 eV in our tests of three dioxides.", "With spin–orbit coupling a gap in r²SCAN+rVV10 is usually too narrow, so it needn't be nearer the real one than the gap without.", "r²SCAN+rVV10 can choose the wrong magnetic order, or give one to a crystal that really has none."], "caution": "Some of these results are doubtful; see the notes after them.", "structure": {"cell": {"a": 10.554}, "sites": [["Cs", "8c", 0.25, 0.25, 0.25], ["Pa", "4a", 0, 0, 0], ["Cl", "24e", 0.2502, 0, 0]], "relaxed_in": "r²SCAN+rVV10", "starting_structure": "a calculated one from the Alexandria database"}, "values": {"electron_mass_mₑ": 10, "electron_density_of_states_mass_mₑ": 8.7, "effective_density_of_conduction_states_at_300_K_per_cm3": 6.4e+20, "conduction_bottom_at": "L", "distance_to_the_next_conduction_band_of_its_spin_eV": 0.0, "distance_to_the_conduction_bottom_of_the_other_spin_eV": 0.41, "hole_mass_mₑ": "over 50", "hole_density_of_states_mass_mₑ": 24, "effective_density_of_valence_states_at_300_K_per_cm3": 3e+21, "valence_top_at": "W", "distance_to_the_next_valence_band_of_its_spin_eV": "over 3", "distance_to_the_valence_top_of_the_other_spin_eV": "over 3"}, "ground_state": {"method": "r²SCAN+rVV10", "program": "dft", "energy_above_hull_meV_per_atom": 11, "magnetic_order": "ferromagnetic", "kind_of_order_is_decided_in_this_method": false}, "notes_on_the_results": {"notes": ["The valence band comes within 0.02 eV of its top at L too.", "Holes, whose edge lies at W: 1700 mₑ in all directions. Their band comes within 0.02 eV of that edge at L, where the gap counts as direct. Their density-of-states mass, that of one band with both spins which would hold as many carriers as all their valleys do, is 24.4 mₑ. At the edge's own wavevector, the next band of its spin lies 3.39 eV lower. Among the states within 0.1 eV of the edge, that vertical distance falls to about 3.20 eV. The other spin's edge lies about 3.23 eV lower.", "The gap of these bands, 1.32 eV, is well under HSE06's, 3.41, so their edges may be other states than the real ones, or have other shapes.", "The remaining notes are on the crystal's structure and ground state.", "The crystal lies 11 meV per atom above another structure of this formula, one built by analogy with a form of Cs₂UCl₆, in space group P-3m1.", "The ground state's moments on protactinium are the spins alone, without the orbital moments that spin–orbit coupling brings. The real moments on protactinium, and their order, may be quite different, or they may vanish.", "The magnetic order is undecided, since the lowest states are too close to rank with confidence. The spins lie 7.5 Å or more apart and hardly couple, so they would be paramagnetic at all but the lowest temperatures.", "The gap depends on the order: in r²SCAN+rVV10 and on the same k-points, another state, with opposed spins and no net moment, has a gap that is 0.05 eV wider."], "on_the_method": {"known_error": "We have no test on magnets or on bands as narrow as its electrons' and holes', whose masses depend strongly on the functional, and whose real carriers often hop as small polarons."}}, "run_times": {"this_property": ["r²SCAN+rVV10 single point with band energies, 2 runs (9 atoms, 128 k-points, spin-polarised): 17 s (bands at 6 k-points) and 19 s (bands at 16 k-points) on 4 vCPUs (Intel Xeon).", "r²SCAN+rVV10 single point with band energies, 3 runs (9 atoms, 128 k-points, spin-polarised): from 20 s (bands at 76 k-points) to 32 s (bands at 320 k-points) on 16 vCPUs (Intel Xeon), summing to 80 s.", "BoltzTraP2, band interpolation and Boltzmann transport (9 atoms, 10 bands, 62 irreducible k-points): 18 s on 4 vCPUs (Intel Xeon).", "Together these used 25 vCPU-minutes."]}}